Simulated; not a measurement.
{"formula": "Pd6GeSi2", "space_group": "P-62m", "property": "band gap", "method": {"name": "HSE06, without phonons or spin–orbit coupling", "program": "dft", "known_error": "In our tests HSE06 closed several narrow gaps, of up to 0.3 eV, and an optical one of 0.75 eV. A zero can also be false where the real crystal has a lower symmetry."}, "caution": "The crystal's structure or ground state is in some doubt; see the notes after the results.", "values": {"band_gap_eV": 0.0}, "structure": {"cell": {"a": 6.527, "c": 3.53}, "sites": [["Pd", "3f", 0.3955, 0, 0], ["Pd", "3g", 0.7265, 0, 0.5], ["Ge", "1a", 0, 0, 0], ["Si", "2d", "1/3", "2/3", 0.5]], "relaxed_in": "r²SCAN", "starting_structure": "a calculated one from the Open Quantum Materials Database"}, "ground_state": {"method": "r²SCAN", "program": "dft", "energy_above_hull_meV_per_atom": 37, "band_gap_eV": 0.0, "magnetic_order": "none"}, "notes_on_the_results": {"notes": ["The remaining notes are on the crystal's structure and ground state.", "The crystal lies 37 meV per atom above another structure of this formula, one from our own calculations in space group P-6."]}, "run_times": {"this_property": ["HSE06 single point with band energies (9 atoms, 128 k-points, bands at 2 k-points): 48 s on 16 vCPUs (AMD EPYC)."]}}